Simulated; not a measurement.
{"formula": "LaF3", "space_group": "P6_3/mmc", "property": "infrared spectrum", "method": {"name": "r²SCAN, from the harmonic vibrations at Γ and the Born charges", "program": "dft", "known_error": "In our tests of r²SCAN on 200 measured infrared and Raman lines of 41 crystals, half of the frequencies were within 1.6% and nine in ten within 7%, soft ones worst, but no intensity was compared with a measurement."}, "notes": ["Only a few kinds of bond are examined in naming a mode's motion, so it may also stretch others.", "The lines are at their harmonic, transverse frequencies. Stability away from Γ wasn't calculated. Intensities are areas, averaged over directions and for a mole of the formula as it's written. A relative one has the largest as 100, and is null where symmetry forbids the line. Brackets give the direction of the field that is absorbed. Only the main shares of the kinetic energy are given.", "The remaining notes are on the crystal's structure and ground state.", "A real form can lie above another if it is made at high pressure or temperature. DFT can also misrank two forms, as r²SCAN puts rutile above anatase, and hcp Co above bcc.", "The gap of a halide in r²SCAN is typically 25 to 35% too narrow, by our tests."], "caution": "The crystal's structure or ground state is in some doubt; see the notes after the results.", "values": {"infrared_active_lines": 4, "strongest_line_cm-1": 149, "its_intensity_km_per_mol": 643, "total_intensity_km_per_mol": 1320, "highest_polar_longitudinal_frequency_cm-1": 462, "lines": [{"frequency_cm-1": 68, "symmetry": "E2g", "relative_intensity": null, "raman_active": true, "kinetic_energy": "La 94%"}, {"frequency_cm-1": 134, "symmetry": "A2u (∥ c)", "relative_intensity": 23, "raman_active": false, "kinetic_energy": "F 82%, La 18%"}, {"frequency_cm-1": 136, "symmetry": "B1g", "relative_intensity": null, "raman_active": false, "kinetic_energy": "F 69%, La 31%"}, {"frequency_cm-1": 143, "symmetry": "E2u", "relative_intensity": null, "raman_active": false, "kinetic_energy": "F 100%"}, {"frequency_cm-1": 149, "symmetry": "E1u (⊥ c)", "relative_intensity": 100, "raman_active": false, "kinetic_energy": "F 74%, La 26%", "motion": "stretches La–F"}, {"frequency_cm-1": 234, "symmetry": "A2u (∥ c)", "relative_intensity": 50, "raman_active": false, "kinetic_energy": "F 89%", "motion": "stretches La–F"}, {"frequency_cm-1": 238, "symmetry": "E2g", "relative_intensity": null, "raman_active": true, "kinetic_energy": "F 97%", "motion": "stretches La–F"}, {"frequency_cm-1": 240, "symmetry": "B1g", "relative_intensity": null, "raman_active": false, "kinetic_energy": "La 63%, F 37%"}, {"frequency_cm-1": 257, "symmetry": "B1g", "relative_intensity": null, "raman_active": false, "kinetic_energy": "F 93%", "motion": "stretches La–F"}, {"frequency_cm-1": 258, "symmetry": "E1g", "relative_intensity": null, "raman_active": true, "kinetic_energy": "F 100%"}, {"frequency_cm-1": 364, "symmetry": "E1u (⊥ c)", "relative_intensity": 33, "raman_active": false, "kinetic_energy": "F 97%", "motion": "stretches La–F"}, {"frequency_cm-1": 368, "symmetry": "E2g", "relative_intensity": null, "raman_active": true, "kinetic_energy": "F 97%", "motion": "stretches La–F"}, {"frequency_cm-1": 395, "symmetry": "A1g", "relative_intensity": null, "raman_active": true, "kinetic_energy": "F 100%", "motion": "stretches La–F"}, {"frequency_cm-1": 451, "symmetry": "B2u", "relative_intensity": null, "raman_active": false, "kinetic_energy": "F 100%", "motion": "stretches La–F"}]}, "structure": {"cell": {"a": 4.159, "c": 7.341}, "sites": [["La", "2c", "1/3", "2/3", 0.25], ["F", "2b", 0, 0, 0.25], ["F", "4f", "1/3", "2/3", 0.58]], "relaxed_in": "r²SCAN", "starting_structure": "a calculated one from the Materials Project"}, "ground_state": {"method": "r²SCAN", "program": "dft", "energy_above_hull_meV_per_atom": 19, "magnetic_order": "none"}, "notes_on_the_results": {"notes": ["By symmetry, the optical modes are A1g + E1g + 3E2g, seen in Raman spectra alone; 2A2u + 2E1u, seen in infrared spectra alone; and 3B1g + B2u + E2u, seen in neither.", "The Born charges, as means over directions and each element's atoms, are 4.16 for La and −1.39 for F. A line's dipole needn't follow from the mean Born charges, since their principal values run from −1.80 to −0.66 for F.", "The remaining notes are on the crystal's structure and ground state.", "The crystal lies 19 meV per atom above another structure of this formula, a measured one (COD 9017319) in space group P-3c1."]}, "run_times": {"this_property": ["r²SCAN DFPT Γ-point phonons, permittivity and Born charges with their ground state (8 atoms, 108 k-points, further k-points of its own for the field's response): 25 s on 4 vCPUs (AMD EPYC)."]}}